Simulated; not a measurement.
{"formula": "K3B6O10Cl", "space_group": "R3m", "property": "the gap in a hybrid whose share of exact exchange follows the crystal's screening", "method": {"name": "a dielectric-dependent hybrid, starting from the crystal as relaxed in r²SCAN", "program": "dft", "run_in": "DD-r²SCANH", "in_general": "DD-r²SCANH is r²SCAN with a share 1/ε∞ of exact exchange at every range. Elements beyond Ni bring spin–orbit coupling, except beside some lanthanides. Zero-point motion, narrowing wide gaps by up to 1 eV, is omitted. Allowing for both, over 39 solids (Riemelmoser et al., 2026, Nat. Commun. 17, 8323) its mean error was 0.1 eV for gaps under 4.5 eV and 0.4 above. HSE06 rivals it only below 2 eV. The DFT code gives the permittivity and the levels, and our own scripts find the band edges among them.", "caveats": ["This hybrid has no fitted number, but its authors chose r²SCAN as its base by agreement with measured band gaps, and this crystal may have been among those compared."]}, "notes": ["The DFT code calculated the crystal as relaxed in r²SCAN, with no atom moved, in the dielectric-dependent hybrid DD-r²SCANH, which here is r²SCAN with 41.5% exact exchange at every range."], "values": {"band_gap_by_DD-r²SCANH_in_eV": 9.24, "excess_of_the_least_direct_gap_over_the_band_gap_by_DD-r²SCANH_in_eV": 0, "electronic_permittivity_by_r²SCAN": 2.41}, "structure": {"cell": {"a": 10.073, "c": 8.86}, "sites": [["K", "9b", 0.1538, 0.8462, 0], ["B", "9b", 0.1506, 0.8494, 0.5538], ["B", "9b", 0.246, 0.754, 0.3354], ["O", "3a", 0, 0, 0.6601], ["O", "9b", 0.2228, 0.7772, 0.4925], ["O", "18c", 0.0994, 0.4319, 0.257], ["Cl", "3a", 0, 0, 0.2098]], "relaxed_in": "r²SCAN", "starting_structure": "a measured one from the Crystallography Open Database"}, "notes_on_the_results": {"notes": ["That share is the inverse of the electronic permittivity, which by perturbation theory in r²SCAN is 2.41, the mean of the principal values 2.31, 2.46 and 2.46.", "Band gap in DD-r²SCANH, without spin–orbit coupling: 9.24 eV, direct, at Γ."]}, "run_times": {"this_calculation": ["r²SCAN DFPT permittivity and Born charges with their ground state (20 atoms, 54 k-points, 54-point k-mesh for the density and further k-points of its own for the field's response): 10 s on 16 vCPUs (AMD EPYC).", "r²SCAN-based global hybrid single point with band energies (20 atoms, 3×3×3 k-mesh, bands at 3 k-points): 34 s on 16 vCPUs (AMD EPYC).", "Together these used 12 vCPU-minutes."]}}